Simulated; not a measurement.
{"formula": "Ag2CdSiTe3Se", "space_group": "Cm", "property": "phonon spectrum", "method": {"name": "harmonic phonons by finite displacements in r²SCAN+rVV10", "program": "The DFT code for the forces and phonopy 4.13 for the dynamical matrices, with our own scripts for the force constants, their interpolation and the sums", "known_error": "In our tests of r²SCAN on insulators without moments, the highest optical frequency at Γ, without any longitudinal shift, was typically 1.3% from the measured one (91 crystals) and the entropy at 298 K 1.2% (62), with nine in ten within about 6 and 4%, but one soft polar mode was 30% too low. Those tests had phonopy's usual interpolation, and not this one, which hasn't been tested against measurement. It's least sure for the softest sound waves, which it can make too stiff or too soft, and so for the displacements, above all in layers, chains or molecules."}, "notes": ["The force constants are from frozen waves at 6 distinct wavevectors, on a superlattice that is at least 12 Å across.", "The LO–TO splitting is from Born charges and ε∞ found by perturbation theory with r²SCAN.", "The optical frequencies at Γ are without the shift of the longitudinal modes.", "The sums over the modes are given whether or not the crystal survives to each temperature, and leave out anharmonicity and thermal expansion.", "An instability between the calculated wavevectors could be missed, as could a weak one to a uniform strain.", "The Debye temperature is that of a Debye spectrum with the same mean frequency, and can lie far from the usual one, which rests on the sound waves.", "Wavevectors q are in the reciprocal axes of the conventional cell. After ≡ comes the shortest equivalent one.", "The values leave out spin–orbit coupling.", "The remaining notes are on the crystal's structure and ground state.", "r²SCAN+rVV10 puts Cu's and Ag's filled d levels too high, so such a compound's gap is typically 0.6 to 1.1 eV too narrow, and can close.", "With spin–orbit coupling a gap in r²SCAN+rVV10 is usually too narrow, so it needn't be nearer the real one than the gap without."], "structure": {"cell": {"a": 8.649, "b": 8.768, "c": 7.509, "beta": 124.24}, "sites": [["Ag", "4b", 0, 0.2339, 0], ["Cd", "2a", 0.508, 0, 0.4807], ["Si", "2a", 0.0165, 0, 0.4788], ["Te", "2a", 0.6615, 0, 0.2288], ["Te", "4b", 0.1205, 0.2275, 0.7269], ["Se", "2a", 0.1258, 0, 0.262]], "relaxed_in": "r²SCAN+rVV10", "starting_structure": "a calculated one from the Open Quantum Materials Database"}, "values": {"has_imaginary_modes": false, "highest_frequency_cm-1": 391, "optical_frequencies_at_gamma_cm-1": [25, 26, 36, 59, 59, 62, 111, 116, 116, 128, 130, 140, 143, 147, 148, 163, 169, 172, 332, 334, 380], "highest_longitudinal_frequency_at_gamma_cm-1": 390, "frequencies_at_zone_boundary_cm-1": {"q = (0, 0, 1/2)": [16, 24, 24, 31, 34, 50, 54, 56, 81, 91, 119, 122, 130, 139, 140, 142, 143, 146, 163, 167, 171, 339, 341, 388], "q = (1, 0, 0) ≡ (0, 1, 0)": [19, 28, 32, 32, 33, 44, 50, 56, 94, 103, 111, 116, 130, 130, 139, 143, 146, 148, 163, 169, 173, 338, 347, 391], "q = (1, 0, 1/2)": [20, 28, 31, 31, 34, 42, 50, 52, 95, 103, 113, 116, 129, 132, 139, 143, 143, 150, 165, 166, 174, 339, 350, 387], "q = (1/2, 1/2, 1/2)": [21, 30, 31, 33, 45, 54, 60, 64, 88, 96, 108, 113, 124, 134, 135, 139, 149, 154, 166, 169, 171, 334, 340, 381], "q = (1/2, 1/2, 0)": [24, 27, 32, 35, 43, 57, 60, 64, 85, 94, 106, 113, 128, 132, 139, 139, 146, 155, 166, 169, 171, 336, 344, 376]}, "dispersion_cm-1": {"(ζ, 0, 0)": {"ζ = 0": [0, 0, 0, 25, 26, 36, 59, 60, 62, 112, 116, 122, 128, 130, 140, 143, 147, 149, 167, 169, 172, 332, 345, 380], "ζ = 1/4*": [15, 17, 27, 32, 33, 41, 57, 57, 64, 109, 116, 117, 130, 131, 141, 143, 146, 147, 168, 170, 170, 335, 344, 379], "ζ = 1/2*": [21, 26, 26, 32, 38, 52, 56, 62, 79, 104, 108, 113, 133, 135, 140, 142, 144, 147, 166, 168, 172, 340, 343, 380], "ζ = 3/4*": [19, 28, 29, 33, 39, 48, 52, 55, 92, 107, 107, 111, 132, 133, 139, 143, 144, 147, 164, 168, 173, 340, 345, 387], "ζ = 1": [19, 28, 32, 32, 33, 44, 50, 56, 94, 103, 111, 116, 130, 130, 139, 143, 146, 148, 163, 169, 173, 338, 347, 391]}, "(0, ζ, 0)": {"ζ = 0": [0, 0, 0, 26, 26, 36, 59, 59, 61, 111, 116, 121, 128, 130, 140, 146, 148, 151, 163, 169, 173, 334, 342, 380], "ζ = 1/4*": [13, 17, 25, 29, 34, 37, 56, 59, 64, 111, 114, 117, 128, 130, 138, 142, 149, 155, 163, 169, 172, 335, 342, 379], "ζ = 1/2*": [21, 29, 30, 34, 37, 47, 53, 64, 71, 105, 112, 117, 126, 133, 137, 138, 149, 157, 162, 170, 171, 338, 341, 381], "ζ = 3/4*": [22, 30, 32, 33, 40, 44, 50, 57, 86, 103, 112, 117, 127, 132, 137, 140, 149, 152, 162, 169, 172, 339, 344, 387], "ζ = 1": [19, 28, 32, 32, 33, 44, 50, 56, 94, 103, 111, 116, 130, 130, 139, 143, 146, 148, 163, 169, 173, 338, 347, 391]}, "(0, 0, ζ)": {"ζ = 0": [0, 0, 0, 25, 26, 36, 59, 59, 62, 113, 116, 117, 128, 130, 140, 143, 147, 148, 165, 169, 172, 332, 336, 386], "ζ = 1/8*": [10, 10, 20, 26, 28, 34, 58, 58, 62, 112, 117, 118, 129, 130, 140, 143, 146, 148, 165, 170, 171, 333, 337, 386], "ζ = 1/4*": [17, 18, 27, 27, 30, 41, 56, 57, 62, 107, 119, 119, 130, 133, 140, 143, 145, 147, 164, 170, 170, 335, 339, 387], "ζ = 3/8*": [19, 23, 23, 30, 32, 49, 55, 56, 70, 99, 119, 121, 130, 137, 139, 142, 144, 146, 164, 168, 171, 338, 340, 388], "ζ = 1/2": [16, 24, 24, 31, 34, 50, 54, 56, 81, 91, 119, 122, 130, 139, 140, 142, 143, 146, 163, 167, 171, 339, 341, 388]}}, "density_of_states": {"bin_width_cm-1": 20, "percent_of_modes": [1, 18, 12, 3, 3, 12, 13, 12, 12, 0, 0, 0, 0, 0, 0, 0, 5, 4, 1, 3]}, "mean_frequency_cm-1": 130, "mean_frequency_by_element_cm-1": {"Ag": 79, "Cd": 88, "Si": 320, "Te": 110, "Se": 146}, "debye_temperature_of_the_mean_frequency_K": 250, "widest_gap_cm-1": 158, "branch_groups": [{"branches": 21, "range_cm-1": [0, 174], "kinetic_energy_percent": {"Te": 42, "Ag": 29, "Cd": 14, "Se": 14}}, {"branches": 2, "range_cm-1": [332, 350], "kinetic_energy_percent": {"Si": 89}}, {"branches": 1, "range_cm-1": [376, 391], "kinetic_energy_percent": {"Si": 84, "Se": 13}}], "zero_point_energy_meV_per_atom": 24.2, "vibrational_free_energy_meV_per_atom": {"50 K": 22, "100 K": 14, "200 K": -16, "298 K": -56, "600 K": -225, "1000 K": -508}, "vibrational_entropy_J_per_K_mol_atoms": {"50 K": 10.1, "100 K": 20.8, "200 K": 35.2, "298 K": 44.5, "600 K": 61.4, "1000 K": 74.1}, "isochoric_heat_capacity_J_per_K_mol_atoms": {"50 K": 12.0, "100 K": 18.5, "200 K": 22.6, "298 K": 23.8, "600 K": 24.6, "1000 K": 24.8}, "isochoric_specific_heat_at_298_K_J_per_g_K": 0.233, "mean_on_site_force_constant_N_per_m": {"Ag": 55, "Cd": 67, "Si": 183, "Te": 118, "Se": 124}, "rms_displacement_along_one_axis_at_298_K_Å": {"Ag": 0.2, "Cd": 0.163, "Si": 0.114, "Te": 0.143, "Se": 0.137}, "rms_displacement_along_one_axis_at_0_K_Å": {"Ag": 0.056, "Cd": 0.05, "Si": 0.051, "Te": 0.044, "Se": 0.047}, "rms_displacement_by_axis_at_298_K_Å": {"Ag": {"a": 0.201, "b": 0.201, "c": 0.201}, "Cd": {"a": 0.161, "b": 0.152, "c": 0.171}, "Si": {"a": 0.114, "b": 0.114, "c": 0.114}, "Te": {"a": 0.154, "b": 0.14, "c": 0.145}, "Se": {"a": 0.119, "b": 0.157, "c": 0.118}}}, "ground_state": {"method": "r²SCAN+rVV10", "program": "dft", "energy_above_hull_meV_per_atom": 41, "magnetic_order": "none"}, "notes_on_the_results": {"notes": ["For the interpolation, each force constant, apart from the dipoles' part, which is summed by Ewald's method, is shared among its pair's periodic images, with weights that fall as the seventh power of their distance, and the shares are then adjusted to meet Born and Huang's conditions of rotational invariance and zero stress. That leaves the modes at the superlattice's own wavevectors as they were calculated.", "The zone's boundary is listed only where a wave doubles the cell. The softest mode there has 64% of its kinetic energy on Ag and 32% on Te. Ag moves furthest.", "The dispersion's lines are in the reciprocal axes of the conventional cell, and run from Γ up to the wave that doubles the primitive cell. A point with * is interpolated, which is least sure for the lowest branches, and can make a real mode imaginary, or an imaginary one real. At ζ = 0 the longitudinal modes have their shift for that direction."]}, "run_times": {"this_property": ["r²SCAN+rVV10 single point, 121 runs: from 17 s (8 atoms, 256 k-points) to 68 s (16 atoms, 128 k-points) on 16 vCPUs (AMD EPYC), summing to 79 min.", "r²SCAN DFPT permittivity and Born charges with their ground state (8 atoms, 180 k-points, further k-points of its own for the field's response): 2.1 min on 16 vCPUs (AMD EPYC).", "phonopy, phonon spectrum and thermal properties from given force constants (8 atoms): 2 s on 4 vCPUs (Intel Xeon).", "phonopy, phonon spectrum and thermal properties from given force constants (8 atoms): 10 s on 1 vCPU (Intel Xeon).", "phonopy, phonon density of states from given force constants (8 atoms): 4 s on 1 vCPU (Intel Xeon).", "phonopy, phonon dispersion from given force constants (8 atoms): 1 s on 1 vCPU (Intel Xeon).", "Together these used 22 vCPU-hours."]}}